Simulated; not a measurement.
{"formula": "SrPd2SiP", "space_group": "I4mm", "property": "optical response and colour of a metal", "method": {"name": "r²SCAN", "program": "dft", "known_error": "In our tests on 21 metals, its reflectance near 633 nm missed the measured one by 4 percentage points in the median, but by 19 to 28 in copper, TiN and AuAl₂, and in an earlier test by 38 in VN."}, "notes": ["The spectrum is that of independent particles, without local fields or spin–orbit coupling. The free electrons' damping isn't calculated, but taken as 0.1 eV. The transitions between bands are smeared by 0.1 eV, and their lifetimes, which would smooth peaks and dips, are left out.", "A reflectance is a flat surface's at normal incidence, and the colour is that of its mirror reflection in daylight. They and ε are means over polarisations. The film is free-standing and has that mean ε, and the sunlight is AM1.5G. The sphere is far smaller than the wavelength, and a value for a range is a mean over photon energy. The dip is the lowest clear local minimum from 390 to 750 nm, and its place is only rough.", "The lowest plasmon is taken as the first energy at which ε₁ rises through zero with an ε₂ under 2, or under 5 if that zero is sharp. The strongest peak of energy loss can lie far higher. Over 8 eV ε₁ often grazes zero, so the plasmon can be many eV wide, and another zero could have counted. Its energy hasn't been tested against measurement."], "values": {"unscreened_plasma_energy_of_free_electrons_eV": 4.44, "least_unscreened_plasma_energy_over_polarisations_eV": 3.93, "polarisation_of_plasmon_and_onset": "along c", "lowest_plasmon_eV": 14.8, "interband_onset_eV": null, "reflectance_percent": {"450 nm": 33, "550 nm": 47, "633 nm": 53, "650 nm": 53}, "permittivity_at_633_nm": {"ε1": -2.8, "ε2": 12}, "dip_in_reflectance": {"wavelength_nm": 480, "reflectance_percent": 31}, "interband_ε2": {"0.5 eV": 34, "0.75 eV": 20, "1 eV": 22, "1.25 eV": 17, "1.5 eV": 17, "2 eV": 12, "3 eV": 9.5, "5 eV": 5.6}, "plasmonic_quality_−ε1/ε2_at_633_nm": 0.22, "colour_CIELAB": {"L*": 73, "a*": 5, "b*": 15, "C*": 16}, "sunlight_absorbed_by_an_opaque_piece_percent": 48, "daylight_through_a_10_nm_film_percent": 45, "width_of_hyperbolic_range_eV": 0.0, "absorption_of_a_small_sphere_in_water_um2_per_um3": {"400 to 700 nm": 22, "700 to 1350 nm": 7.5}, "mean_interband_ε2_from_800_to_2500_nm": 21}, "structure": {"cell": {"a": 4.253, "c": 9.927}, "sites": [["Sr", "2a", 0, 0, 0], ["Pd", "4b", 0, 0.5, 0.2487], ["Si", "2a", 0, 0, 0.3752], ["P", "2a", 0, 0, 0.6081]], "relaxed_in": "r²SCAN", "starting_structure": "a calculated one from the Open Quantum Materials Database"}, "ground_state": {"method": "r²SCAN", "program": "dft", "energy_above_hull_meV_per_atom": 63, "magnetic_order": "none"}, "notes_on_the_results": {"notes": ["The free electrons' plasma energy is 4.44 eV (3.9 across c and 5.3 along c). The plasmon is given for light polarised along c, where the crystal conducts best. That polarisation's ε₁ first rises through zero at 3.45 eV, but with an ε₂ of 5.4 that is too damped to count as a plasmon. The lowest zero that is sharp, or has little loss, is the plasmon at 14.80 eV.", "Up to 8 eV, the mean ε₂ of the transitions between bands has local peaks of 34 at 0.5 eV and 10 at 3.2 eV. For light polarised along c, the ε₂ of the transitions between bands is already over 1 at 0.3 eV, the lowest energy that is looked at, so no onset is given. A clear window, in which it stays under 1 just above the plasmon, is looked for only where the plasmon lies under 5 eV.", "At 633 nm, by axis, ε is 0.97 + 13i across c and −10 + 11i along c. Depending on the polarisation, it reflects 45% across c and 68% along c, a contrast of 22 points by the unrounded values.", "Between 0.5 and 5 eV, a small sphere of it in water absorbs with its most prominent peak at 2.38 eV, where its cross-section for each volume is 31 μm² per μm³ and ε is −3.9 + 6.0i for the polarisation that absorbs most. By 5 eV that cross-section has risen further, to 54. The sphere's plasmon needs ε₁ near −3.5 and a small ε₂.", "From 2.28 eV to 3.44 eV, ε₁ is negative for one polarisation and positive for another, and that is the widest of several such stretches. But to count as hyperbolic it has to be larger in size than ε₂ in both, and no such range is 0.05 eV wide. Within that stretch it comes nearest at 2.47 eV, where ε is 2.6 + 6.1i across c and −2.4 + 6.0i along c."]}, "run_times": {"this_property": ["r²SCAN single point with independent-particle optics (5 atoms, 600 k-points, 71 bands, k·p interpolation between the k-points): 46 s on 4 vCPUs (AMD EPYC)."]}}